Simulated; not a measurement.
{"film": "Ni", "face": "Ni(111)", "precursor": "Ni(iPr-dad)2", "co_reactants": ["CH3OH"], "abbreviations": {"iPr-dad": "1,4-diisopropyl-1,4-diazabutadiene, C8H16N2"}, "about": "A calculated cycle of thermal atomic layer deposition (ALD), in growth on one face of the film itself, so it says nothing of nucleation on another material. Its values are calculated, and use a measurement only where they say so. The precursor and the process may never have been tried, and volatility wasn't calculated. * marks an adsorbed species, (g) a gas and (s) a solid. Formulas show which atoms are joined, and no multiple bonds.", "caveat": "In rev-vdW-DF2's tests of this slab with Cl, CO and an adatom, a finer k-mesh than the energies' moved an energy of adsorption by up to 0.01 eV (0.8%), a wider cell (where the site was the same) by 0.007 eV (0.4%), and more held layers by 0.01 eV (0.6%), where the percentages are of those energies' mean size. r²SCAN+rVV10 makes the clean slab a stronger magnet than rev-vdW-DF2 does (0.81 μB an atom against 0.65), and can stand apart on it: counted from CH₄ and H₂, it puts a C atom 0.48 eV higher, against at most 0.13 on the pure metals without spin.", "series": ["Thermal ALD on Ni(111) with CH3OH, in which the metal's precursor changes", "Thermal ALD on Ni(111) from Ni(iPr-dad)2, in which the co-reactant changes", "Thermal ALD from Ni(iPr-dad)2 and CH3OH, in which the film or its face changes"], "conditions": "Ni(iPr-dad)2 at 10 Pa for 2 s, then CH3OH at 100 Pa for 10 s, each followed by 5 s in vacuum.", "method": {"slab": "The slab was cut from the crystal at rev-vdW-DF2's lattice (a = 3.497 Å), and is 6.1 Å thick, with its lowest 50% of atoms held. It's a magnet in rev-vdW-DF2, with up to 0.7 μB on an atom, and the learned potentials that proposed its structures take no spin.", "dft": "Plane-wave PAW DFT in our DFT code. Each adsorbed fragment and each step was calculated alone on a slab about 11 to 14 Å wide. Learned potentials proposed poses and paths, and rev-vdW-DF2 gave the structures and the adsorbates' harmonic vibrations. r²SCAN+rVV10, optB88-vdW and RPBE are single points on those. optB88-vdW is close kin to rev-vdW-DF2, so their agreement shows little. RPBE has no dispersion, and can leave a molecule unbound on those structures, which acts as a false barrier to its landing, so its kinetics means little for bulky precursors.", "network": "The steps were listed by rule: the loss of each ligand, the scissions of small fragments, chosen transfers of H and of ligands, and the ways to volatile products. A step outside that list may be faster. A metal complex or silane that any of our cycles doses is taken only in the pose in which it lands, even where a step makes it on the face. Some have a form that is lower by 0.2 to about 2 eV, so such a step can be far too slow. A larger ligand breaks down only by the one or two routes that a rough search with the learned potential PET-MAD found easiest, and takes H in one order. That choice matters: for one Ru precursor, adding other cycles' carbon fragments cut the growth 7 to 600 times, and the precursor's own deposition thousands of times.", "rates": "Harmonic transition-state theory, on the adsorbates' own modes less a saddle's lowest, with those under 50 cm⁻¹ raised to that, and ideal gases with their full entropy. There's no tunnelling, and equivalent paths count once. Diffusion and a molecule's landing in its adsorbed state are assumed to have no barrier. An atom joins or leaves a solid, with no barrier, as a bare adatom. On a flat face a lone one usually lies well above the solid, so the last ligand may leave more easily at a real step or island. A metal atom can also do so with one of the face's O, as at a kink, and in a further run with one halogen. Either can give etching, which may or may not be real. Where DFT's layers of a compound film's own elements, or of Al or Zn, gather into islands, atoms also pass straight between those and the solids, which can speed etching as well as growth, though a step's values are a lone adatom's. Other atoms first have to leave theirs.", "simulation": "Our own mean-field rate equations, with 15 sites a nm² and nothing fitted to measurements, ran from the clean face for up to 100 cycles. Residues can go on building up for thousands, so even a growth that isn't marked as still changing may later fall, or stop. By-products never return, one with a metal, Si or B but no C or H leaves no faster than its vapour pressure in that functional allows (where it isn't also a reactant, and the calculated solids and 100 Pa of O2 can make it up; RPBE's is often many powers of ten above the others', and can give false etching), and the face keeps its structure. In a cycle, residues stay on top and block the face, and a solid that their chemical potentials favour is only noted. The precursor was also run by itself, on the steps that all its cycles on this face share, and once more with its metal's carbides, nitrides, oxides and phosphides free to grow and one atomic layer of the film within reach. Any carbon of its own can also become graphite, with no barrier, in a third such run, and in no other. In those three its own O, and its N except on a nitride, are crowded as its other fragments are. No other solid has a surface of its own, so the model can miss the growth of an oxide that ends a real window. The cycles ended sooner only where they repeated exactly, or were very slow to integrate. Any others are marked as still changing if their deposit varied by over 5% plus 0.005 atoms a nm² in the last 30, unless they swing. A swing's mean can depend on the time steps. Bare foreign adatoms that are under 1e-20 a site name no solid, unless the face also holds islands of them, or bare carbon chains.", "crowding": "A fragment's binding weakens as in DFT's layers of it, or of one with the same two or more atoms other than H, and steeply beyond the densest, which a small cell can make too sharp for a large ligand. Any other, and NH3, is raised by the layer's spreading pressure times its van der Waals footprint, and if it's volatile by at most its binding. Any attraction in DFT's layers is left out, unless single atoms gather into islands. A gas with a calculated vapour pressure counts as volatile above 1e-4 Pa, a sharp switch that can itself start or stop the growth. Only this cycle's own layers lend their curves, so another cycle on this face may crowd the same fragment differently. A molecule that may lie on top of the layer takes almost no room, so one that evaporates slowly can pile up past a layer. A metal complex's saddle is raised as its reactants are, and any other by the mean of its two sides. There are no hydrogen bonds between unlike species, so NH3 and H2O are hindered too much. In 5678 of our rev-vdW-DF2 calculations of a fragment or a saddle in a layer of another, made after this rule was chosen, the mean rise was 0.52 eV, and 0.80 eV by this rule, whose mean error was 0.50 eV (77% of the rises' mean size). 40% of those layers were of O, CO, Cl or F, and 75% on pure metals. A full layer can jam, since a step's products need their whole size in it, which can give a false lack of growth. Growth can be very sensitive to those sizes: making one residue 7% smaller cut one cycle's a hundredfold, and giving fragments that differ only in H their own sizes, in place of one, moved some onsets by over 200 K, in several functionals alike. The model also assumes that H crowds only H, that bare metal atoms crowd only each other, that a co-reactant's own O, N, halogen, Si, B, Al or Zn species crowd only each other (but for O beside a halide or oxide precursor), and that all the rest crowd each other. In DFT's layers those groups do crowd each other. The assumption stands in for a real layer's defects and for reactions on top of it, so the groups' amounts can add up to more than a real face holds. One further run has a single group. Where a layer was calculated in two cells, and its lone fragment binds more strongly in the wider one than in the narrower, that gain is left out, as is any smaller repulsion."}, "checks_against_measurements": ["This model missed our pass mark against published processes (70% of each outcome right, and temperatures within 50 K, better than guessing their median and 75% in order). So did an earlier version, whose cases guided its changes. It ran at its own doses, on flat faces, and is fitted to no case, but wasn't built blind to any. Growth counted, self-limited or not, at any temperature that the paper tried, unless one foreign solid stayed favoured. The figures are rev-vdW-DF2's. Its new cases are too few for a pass. Of 6 processes that grew the metal, it grew it in 3, but all of those are just old cases with one more dose. In 6 that grew an oxide or a nitride, it grew no metal, but nothing else either. For 7 precursors, its temperatures of decomposition were a mean 219 K from the published ones (42% of the absolute temperature; +162 K with its sign), or 120 K (23%; +40 K) if their carbon can become graphite, against 85 K for guessing their median. Many of the published ones are only upper bounds, and one is disputed. On the old cases, which are no test of the changes, it grew the metal in 19 of the 24 that did (RPBE in 4, and rev-vdW-DF2 in 2 if every adsorbate crowds every other), and wrongly in 3 of the 11 that didn't. It was off by 78 K (16%; +58 K) in 18 lowest reported temperatures of growth, against 47 K for guessing, and by 267 K (50%; +255 K) in 8 of decomposition, or 126 K (24%; +37 K) with graphite, against 86 K. Temperatures outside 50 to 650 °C count as those ends, and without graphite 9 of the 15 precursors didn't decompose below 650 °C. Most of the processes that grew the metal burn the ligands of Ru, Rh or Ir, and none confirms the model's growth from a chloride, or of a silicide or an aluminide.", "The model also missed our pass mark on published processes for Co, Cu, Ni, Pt, W and four nitrides, with no silicide or aluminide among them. They were listed beforehand, but the model was then changed after runs on closely related cycles, and a few weren't calculated. In rev-vdW-DF2 it grew the metal in 13 of 15 that did (7 if every adsorbate crowds every other, and 4 in RPBE), though two of those were only a Cu precursor's own decomposition. The count stayed at 13 until more of nitrogen's steps were added, which made it 14, but that came after these results had been seen, so the gain is no test. It grew the metal in just 2 of 12 more that had been set aside as poorer tests. It grew a conducting nitride in 2 of 10 that did, and only from 450 °C. Of 28 that gave an oxide, another nitride or nothing, it wrongly grew the conductor in 11 (4 with that crowding), and nothing in 14. With O₂ or O₃ as the only co-reactant, all 12 processes of Co, Cu, Ni and W really gave oxides, but it gave the metal in 7. It was off by a mean 122 K (23% of the absolute temperature; +89 K with its sign) in 11 lowest reported temperatures of growth, most of all on the nitrides, against 79 K for guessing their median. In 11 temperatures of decomposition, many only bounds and none on Cu or Ni, it was off by 264 K (51%; +264 K), or 135 K (26%; +84 K) with graphite, against 66 K. Those figures count as 650 °C the 2 that didn't grow below that, and the 7 that didn't decompose (1 with graphite).", "Against the tabulated enthalpies of 26 whole reactions of 12 precursors (halides, carbonyls and RuO₄), for each molecule of precursor, the mean absolute error was 1.57 eV (47% of the mean size) in rev-vdW-DF2, 1.59 (47%) in r²SCAN+rVV10, 1.94 (57%) in optB88-vdW and 1.76 (52%) in RPBE. Every one was too far uphill in every method, so the methods' spread doesn't show this error. VASP repeated three of them in all but RPBE, and was a further 0.05 to 0.36 eV uphill (2% to 13% of the error). In rev-vdW-DF2, 93 differences between them of over 0.3 eV (5.1 on average) were 15% off, and 95% had the right sign. So rev-vdW-DF2 missed our pass mark (0.5 eV and 15%). For 3 that burn two precursors' ligands, the mean absolute error was 5.53 eV (8.9% of the mean size) in rev-vdW-DF2, 4.46 (7.1%) in r²SCAN+rVV10, 5.67 (9.1%) in optB88-vdW and 4.88 (7.8%) in RPBE. So rev-vdW-DF2 missed our pass mark (the same).", "Against 15 barriers of small molecules on Ru, Rh, Ir and NiAl, derived from measurements (three are those of functionals that match molecular beams, one of them RPBE), the mean absolute error was 0.41 eV (46% of the mean size) in rev-vdW-DF2, 0.50 (55%) in r²SCAN+rVV10, 0.35 (39%) in optB88-vdW and 0.16 (18%) in RPBE. On average rev-vdW-DF2 put the 7 from the gas 0.56 eV (77%) too low, the 5 splittings on the surface 0.29 eV (31%) too low and the 3 recombinations 0.28 eV (22%) too high. In rev-vdW-DF2, 29 differences between them of over 0.2 eV (0.87 on average) were 58% off, and 86% had the right sign. So rev-vdW-DF2 missed our pass mark (0.2 eV and 25%, with differences under 50% off and 85% right in sign). RPBE met it. Trends between faces are barely tested. No measured case had a halogen, a precursor or a large ligand, or was on Mo or a silicide.", "Against 9 binding energies of H, O and small molecules on Ru, Rh and Ir, derived from measurements, the mean absolute error was 0.33 eV (29% of the mean size) in rev-vdW-DF2, 0.49 (43%) in r²SCAN+rVV10, 0.33 (29%) in optB88-vdW and 0.29 (25%) in RPBE. In rev-vdW-DF2, all of them were too strong. RPBE's error is mostly that of NH₃ and two alkanes, which it binds too weakly or not at all. In rev-vdW-DF2, 7 differences between them of over 0.2 eV (0.61 on average) were 25% off, and 100% had the right sign. So rev-vdW-DF2 missed our pass mark (0.2 eV and 25%, with differences under 50% off and 85% right in sign). Trends between faces are barely tested. No measured case had a halogen, a precursor or a large ligand, or was on Mo or a compound."], "this_network": {"fragments": 96, "steps": {"with a saddle": 139}, "layers": 17}, "how_steps_are_given": "Each functional's list is the reaction energy and the barrier (electronic, in eV), and log10 of the rate constant per second at 200, 300 and 400 °C. All are for the bare face, and count from reactants that lie apart, so crowding changes them. A rate is the constant times each reactant's coverage, and a landing's is for one site at its dose's pressure. The bonds and the prefactor are rev-vdW-DF2's, and the prefactor goes with the electronic barrier at 300 °C. The lists of fastest steps rank only scissions, chosen transfers and desorption, and not additions or most other reverse steps, which may be faster.", "cycle": {"simulation": "rev-vdW-DF2's at 400 °C", "outcome": "no growth of Ni, with solid C favoured", "route": "A closed route for one unit of film, which doesn't run at any useful rate. It's pieced together from the commonest steps in any of that simulation's cycles, with a preference for taking up a co-reactant and for ordinary by-products.", "net": {"reaction": "Ni(iPr-dad)2(g) + 5 CH3OH(g) → Ni(s) + 4 HCN(g) + 5 CO(g) + 12 CH4(g)", "electronic energy, and free energy at 200, 300 and 400 °C with each gas at 1 bar, in eV": {"rev-vdW-DF2": [4.98, -7.21, -9.43, -11.62], "r²SCAN+rVV10": [5.42, -6.77, -8.99, -11.18], "optB88-vdW": [4.39, -7.8, -10.02, -12.22], "RPBE": [0.46, -11.73, -13.95, -16.15]}, "agreement": "The functionals agree on the sign at 300 °C, where they differ by up to 4.96 eV, or 47% of its mean size.", "by_other_methods": {"about": "Enthalpy at 298 K, partly from measurement. The gases and the solid's free atoms are in each method, in Gaussians, with rev-vdW-DF2's vibrations. The atoms condense by their elements' measured enthalpies of sublimation (CRC Handbook, 2000), and a compound forms from its elements in rev-vdW-DF2. It has no spin–orbit coupling, whose lowering of a heavy atom would put deposition further downhill. No rate or simulation uses it. Against the tabulated enthalpies of 12 reductions of gaseous halides and oxides by H₂, the mean absolute error was 0.46 eV (20% of the mean size) in ωB97M-V, 0.55 (23%) in ωB97M(2) and 0.35 (15%) in CCSD(T). So ωB97M-V missed our pass mark (0.5 eV and 15%). On the 26 reactions by which the slabs' methods were checked, the mean absolute error was 0.72 eV (21% of the mean size) in ωB97M-V, 0.85 (25%) in ωB97M(2) and 0.32 (9.4%) in CCSD(T). On the 3 that burn ligands, the mean absolute error was 1.68 eV (2.7% of the mean size) in ωB97M-V, 1.68 (2.7%) in ωB97M(2) and 0.32 (2.1%) in CCSD(T) (on the 1 that gave a value). No scored case had Rh or Ir. The double hybrid ωB97M(2) can break down on Ni and Co complexes: it gives 4.0 eV for Ni(CO)4 → Ni + 4 CO, over twice CCSD(T)'s 1.9. No scored case had Co.", "enthalpy_at_25_°C_eV": {"ωB97M-V": 0.95, "ωB97M(2)": 0.88}}}, "doses": [{"dose": "Ni(iPr-dad)2", "sum": "Ni(iPr-dad)2(g) + 20 CHCC* → Ni(s) + 4 CCHNCC* + 12 CH4(g) + 24 C2*", "steps": [{"step": "Ni(iPr-dad)2(g) → Ni(iPr-dad)2*", "rev-vdW-DF2": [-2.99, 0.0, 3.6, 3.6, 3.6], "r²SCAN+rVV10": [-3.67, 0.0, 3.6, 3.6, 3.6], "optB88-vdW": [-3.04, 0.0, 3.6, 3.6, 3.6], "RPBE": [1.14, 1.14, -17.4, -15.3, -13.7]}, {"step": "Ni(iPr-dad)2* → Ni(CH3CH(CH3)NCHCHNC(CH3)CH3)(iPr-dad)* + H*", "rev-vdW-DF2": [-0.85, 0.75, 7.4, 8.5, 9.3], "r²SCAN+rVV10": [-0.99, 0.53, 9.7, 10.5, 11.0], "optB88-vdW": [-0.72, 0.81, 6.8, 8.0, 8.9], "RPBE": [-0.58, 0.92, 5.6, 7.1, 8.1], "bonds_at_the_saddle": "C–H 1.44 Å", "log10_prefactor": 15.1}, {"step": "Ni(CH3CH(CH3)NCHCHNC(CH3)CH3)(iPr-dad)* → Ni(iPr-dad)* + CH3CH(CH3)NCHCHNC(CH3)CH3*", "rev-vdW-DF2": [-0.05, 1.17, 0.6, 2.8, 4.3], "r²SCAN+rVV10": [0.11, 1.28, -0.6, 1.8, 3.5], "optB88-vdW": [-0.07, 1.09, 1.4, 3.4, 4.9], "RPBE": [-0.7, 1.0, 2.4, 4.3, 5.6], "bonds_at_the_saddle": "Ni–N 2.72 Å", "log10_prefactor": 13.0}, {"step": "Ni(iPr-dad)* → Ni(CH3CH(CH3)NCHCHNC(CH3)CH3)* + H*", "rev-vdW-DF2": [-0.03, 0.56, 8.7, 9.5, 10.0], "r²SCAN+rVV10": [-0.18, 0.53, 9.0, 9.7, 10.3], "optB88-vdW": [0.06, 0.64, 7.8, 8.8, 9.4], "RPBE": [0.08, 0.83, 5.9, 7.1, 8.0], "bonds_at_the_saddle": "C–H 1.60 Å", "log10_prefactor": 14.4}, {"step": "Ni(CH3CH(CH3)NCHCHNC(CH3)CH3)* → Ni* + CH3CH(CH3)NCHCHNC(CH3)CH3*", "note": "Its top is the highest of several saddles.", "rev-vdW-DF2": [0.25, 0.75, 3.7, 5.1, 6.0], "r²SCAN+rVV10": [0.34, 0.92, 1.9, 3.6, 4.7], "optB88-vdW": [0.26, 0.77, 3.5, 4.9, 5.8], "RPBE": [0.25, 1.11, -0.1, 1.9, 3.3], "bonds_at_the_saddle": "Ni–N 2.78 Å", "log10_prefactor": 11.6}, {"step": "CH3CH(CH3)NCHCHNC(CH3)CH3* → CH3CH(CH3)NCHCNC(CH3)CH3* + H*", "times": "2", "rev-vdW-DF2": [-0.22, 0.41, 10.3, 10.8, 11.2], "r²SCAN+rVV10": [-0.22, 0.44, 9.9, 10.6, 11.0], "optB88-vdW": [-0.17, 0.49, 9.4, 10.1, 10.6], "RPBE": [-0.21, 0.43, 10.0, 10.6, 11.0], "bonds_at_the_saddle": "C–H 1.64 Å", "log10_prefactor": 14.4}, {"step": "CH3CH(CH3)NCHCNC(CH3)CH3* → CH3CH(CH3)NCHCNC(CH2)CH3* + H*", "times": "2", "rev-vdW-DF2": [0.05, 0.81, 5.0, 6.2, 7.1], "r²SCAN+rVV10": [0.0, 0.81, 5.0, 6.2, 7.0], "optB88-vdW": [0.2, 0.92, 3.8, 5.2, 6.2], "RPBE": [0.59, 1.24, 0.4, 2.4, 3.9], "bonds_at_the_saddle": "C–H 1.42 Å", "log10_prefactor": 13.3}, {"step": "CH3CH(CH3)NCHCNC(CH2)CH3* → CH3CH(CH3)NCHCNC(CH2)CH2* + H*", "times": "2", "rev-vdW-DF2": [-0.13, 0.54, 8.2, 9.0, 9.5], "r²SCAN+rVV10": [-0.1, 0.6, 7.6, 8.5, 9.1], "optB88-vdW": [-0.12, 0.58, 7.8, 8.6, 9.3], "RPBE": [0.02, 0.66, 6.9, 7.9, 8.7], "bonds_at_the_saddle": "C–H 1.44 Å", "log10_prefactor": 13.7}, {"step": "CH3CH(CH3)NCHCNC(CH2)CH2* → CH3CH(CH2)NCHCNC(CH2)CH2* + H*", "times": "2", "rev-vdW-DF2": [0.15, 0.79, 5.8, 6.9, 7.8], "r²SCAN+rVV10": [0.02, 0.78, 5.9, 7.1, 7.9], "optB88-vdW": [0.26, 0.89, 4.7, 6.1, 7.1], "RPBE": [0.53, 1.08, 2.7, 4.4, 5.6], "bonds_at_the_saddle": "C–H 1.59 Å", "log10_prefactor": 13.9}, {"step": "CH3CH(CH2)NCHCNC(CH2)CH2* → CH3CH(CH)NCHCNC(CH2)CH2* + H*", "times": "2", "rev-vdW-DF2": [-0.18, 0.42, 9.9, 10.5, 11.0], "r²SCAN+rVV10": [-0.12, 0.44, 9.8, 10.4, 10.9], "optB88-vdW": [-0.11, 0.5, 9.1, 9.8, 10.4], "RPBE": [-0.08, 0.5, 9.1, 9.8, 10.4], "bonds_at_the_saddle": "C–H 1.68 Å", "log10_prefactor": 14.3}, {"step": "CH3CH(CH)NCHCNC(CH2)CH2* → CH3CH(C)NCHCNC(CH2)CH2* + H*", "times": "2", "rev-vdW-DF2": [-0.14, 0.58, 8.1, 9.0, 9.6], "r²SCAN+rVV10": [0.04, 0.78, 6.0, 7.2, 8.1], "optB88-vdW": [-0.13, 0.63, 7.6, 8.6, 9.2], "RPBE": [-0.16, 0.59, 8.1, 9.0, 9.6], "bonds_at_the_saddle": "C–H 1.49 Å", "log10_prefactor": 14.1}, {"step": "CH3CH(C)NCHCNC(CH2)CH2* → CH3CH(C)NCHCNC(CH)CH2* + H*", "times": "2", "rev-vdW-DF2": [0.43, 1.08, 3.6, 5.4, 6.6], "r²SCAN+rVV10": [0.51, 1.2, 2.4, 4.3, 5.7], "optB88-vdW": [0.57, 1.23, 2.0, 4.0, 5.5], "RPBE": [0.61, 1.3, 1.3, 3.5, 5.0], "bonds_at_the_saddle": "C–H 1.83 Å", "log10_prefactor": 14.9}, {"step": "CH3CH(C)NCHCNC(CH)CH2* → CH3CH(C)NCHCNCCH2* + CH*", "times": "2", "rev-vdW-DF2": [0.21, 0.43, 8.5, 9.3, 9.8], "r²SCAN+rVV10": [0.34, 0.48, 8.0, 8.9, 9.5], "optB88-vdW": [0.14, 0.44, 8.4, 9.2, 9.8], "RPBE": [0.12, 0.43, 8.5, 9.3, 9.8], "bonds_at_the_saddle": "C–C 1.93 Å", "log10_prefactor": 13.1}, {"step": "CH3CH(C)NCHCNCCH2* → CH3CH(C)NCHCNCCH* + H*", "times": "2", "rev-vdW-DF2": [-0.12, 0.64, 7.6, 8.6, 9.3], "r²SCAN+rVV10": [-0.1, 0.65, 7.5, 8.6, 9.3], "optB88-vdW": [-0.12, 0.66, 7.3, 8.4, 9.2], "RPBE": [-0.18, 0.57, 8.3, 9.2, 9.9], "bonds_at_the_saddle": "C–H 1.65 Å", "log10_prefactor": 14.3}, {"step": "CH3CH(C)NCHCNCCH* → CH3CH(C)NCHCNC* + CH*", "times": "2", "rev-vdW-DF2": [-0.23, 0.86, 3.8, 5.3, 6.4], "r²SCAN+rVV10": [-0.18, 0.9, 3.4, 5.0, 6.1], "optB88-vdW": [-0.17, 0.87, 3.7, 5.2, 6.3], "RPBE": [-0.11, 0.86, 3.8, 5.3, 6.4], "bonds_at_the_saddle": "C–C 2.08 Å", "log10_prefactor": 12.9}, {"step": "CH3CH(C)NCHCNC* → CH3CH(C)NCHC* + CN*", "times": "2", "rev-vdW-DF2": [-0.28, 0.64, 6.8, 8.0, 8.8], "r²SCAN+rVV10": [-0.4, 0.6, 7.3, 8.4, 9.1], "optB88-vdW": [-0.3, 0.61, 7.1, 8.2, 9.0], "RPBE": [-0.54, 0.57, 7.6, 8.6, 9.3], "bonds_at_the_saddle": "N–C 1.89 Å", "log10_prefactor": 13.6}, {"step": "CH3CH(C)NCHC* → CH3C(C)NCHC* + H*", "times": "2", "rev-vdW-DF2": [-0.48, 0.55, 8.9, 9.7, 10.3], "r²SCAN+rVV10": [-0.54, 0.48, 9.6, 10.2, 10.7], "optB88-vdW": [-0.44, 0.62, 8.2, 9.1, 9.7], "RPBE": [-0.44, 0.72, 7.1, 8.2, 8.9], "bonds_at_the_saddle": "C–H 1.52 Å", "log10_prefactor": 14.5}, {"step": "CH3C(C)NCHC* → CH2C(C)NCHC* + H*", "times": "2", "rev-vdW-DF2": [0.56, 1.25, 0.3, 2.3, 3.8], "r²SCAN+rVV10": [0.56, 1.39, -1.2, 1.1, 2.7], "optB88-vdW": [0.71, 1.37, -1.0, 1.3, 2.9], "RPBE": [1.1, 1.68, -4.4, -1.5, 0.5], "bonds_at_the_saddle": "C–H 1.56 Å", "log10_prefactor": 13.3}, {"step": "CH2C(C)NCHC* → CHC(C)NCHC* + H*", "times": "2", "rev-vdW-DF2": [0.08, 0.65, 7.5, 8.5, 9.3], "r²SCAN+rVV10": [0.18, 0.73, 6.7, 7.9, 8.7], "optB88-vdW": [0.12, 0.7, 7.0, 8.1, 8.9], "RPBE": [0.17, 0.75, 6.5, 7.7, 8.6], "bonds_at_the_saddle": "C–H 1.78 Å", "log10_prefactor": 14.3}, {"step": "CHC(C)NCHC* → CCHNCC* + CH*", "times": "2", "rev-vdW-DF2": [-0.17, 0.68, 6.4, 7.6, 8.5], "r²SCAN+rVV10": [-0.18, 0.71, 6.0, 7.3, 8.2], "optB88-vdW": [-0.21, 0.69, 6.3, 7.5, 8.4], "RPBE": [-0.27, 0.69, 6.3, 7.5, 8.4], "bonds_at_the_saddle": "C–C 1.94 Å", "log10_prefactor": 13.6}, {"step": "CHCC* → C2* + CH*", "times": "20", "rev-vdW-DF2": [0.22, 1.14, 1.2, 3.3, 4.7], "r²SCAN+rVV10": [0.19, 1.2, 0.6, 2.8, 4.3], "optB88-vdW": [0.23, 1.19, 0.7, 2.9, 4.4], "RPBE": [0.25, 1.21, 0.4, 2.6, 4.2], "bonds_at_the_saddle": "C–C 1.94 Å", "log10_prefactor": 13.3}, {"step": "CH* → C* + H*", "times": "8", "rev-vdW-DF2": [0.43, 1.3, 0.7, 3.0, 4.5], "r²SCAN+rVV10": [0.42, 1.27, 1.0, 3.2, 4.7], "optB88-vdW": [0.48, 1.36, 0.1, 2.5, 4.1], "RPBE": [0.58, 1.43, -0.7, 1.8, 3.5], "bonds_at_the_saddle": "C–H 1.73 Å", "log10_prefactor": 14.4}, {"step": "CH* + C* → CHC*", "times": "6", "rev-vdW-DF2": [-0.44, 0.86, 4.0, 5.6, 6.8], "r²SCAN+rVV10": [-0.66, 0.85, 4.2, 5.8, 6.9], "optB88-vdW": [-0.42, 0.89, 3.8, 5.4, 6.6], "RPBE": [-0.5, 0.84, 4.2, 5.8, 6.9], "bonds_at_the_saddle": "C–C 1.96 Å", "log10_prefactor": 13.2}, {"step": "CHC* → C2* + H*", "times": "4", "rev-vdW-DF2": [0.51, 1.3, 1.0, 3.1, 4.7], "r²SCAN+rVV10": [0.42, 1.28, 1.2, 3.3, 4.8], "optB88-vdW": [0.53, 1.35, 0.4, 2.6, 4.2], "RPBE": [0.57, 1.35, 0.4, 2.7, 4.3], "bonds_at_the_saddle": "C–H 1.46 Å", "log10_prefactor": 14.5}, {"step": "CHC* + CN* → CCHNC*", "times": "2", "rev-vdW-DF2": [0.03, 1.16, 0.7, 2.8, 4.4], "r²SCAN+rVV10": [0.44, 1.38, -1.6, 0.9, 2.7], "optB88-vdW": [-0.02, 1.08, 1.6, 3.6, 5.0], "RPBE": [-0.2, 1.06, 1.8, 3.8, 5.2], "bonds_at_the_saddle": "C–N 2.03 Å", "log10_prefactor": 13.0}, {"step": "CCHNC* + C* → CCHNCC*", "times": "2", "rev-vdW-DF2": [-0.31, 1.0, 2.5, 4.4, 5.7], "r²SCAN+rVV10": [-0.44, 0.93, 3.3, 5.0, 6.2], "optB88-vdW": [-0.34, 1.03, 2.2, 4.1, 5.5], "RPBE": [-0.43, 1.0, 2.6, 4.4, 5.7], "bonds_at_the_saddle": "C–C 1.98 Å", "log10_prefactor": 13.2}, {"step": "CH* + H* → CH2*", "times": "12", "rev-vdW-DF2": [0.38, 0.66, 6.4, 7.7, 8.6], "r²SCAN+rVV10": [0.29, 0.65, 6.6, 7.9, 8.7], "optB88-vdW": [0.36, 0.67, 6.3, 7.6, 8.5], "RPBE": [0.33, 0.65, 6.6, 7.9, 8.7], "bonds_at_the_saddle": "C–H 1.67 Å", "log10_prefactor": 13.6}, {"step": "CH2* + H* → CH3*", "times": "12", "rev-vdW-DF2": [-0.02, 0.63, 6.8, 8.0, 8.9], "r²SCAN+rVV10": [-0.12, 0.62, 6.9, 8.1, 8.9], "optB88-vdW": [-0.07, 0.63, 6.8, 8.0, 8.9], "RPBE": [-0.12, 0.61, 7.0, 8.2, 9.0], "bonds_at_the_saddle": "C–H 1.74 Å", "log10_prefactor": 13.5}, {"step": "CH3* + H* → CH4*", "times": "12", "rev-vdW-DF2": [0.14, 0.92, 4.3, 6.1, 7.4], "r²SCAN+rVV10": [0.25, 1.09, 2.4, 4.6, 6.1], "optB88-vdW": [-0.02, 0.85, 5.0, 6.7, 7.9], "RPBE": [-0.42, 0.72, 6.4, 7.8, 8.9], "bonds_at_the_saddle": "C–H 1.56 Å", "log10_prefactor": 14.1}, {"step": "CH4* → CH4(g)", "times": "12", "rev-vdW-DF2": [0.13, 0.13, 11.5, 11.5, 11.5], "r²SCAN+rVV10": [0.16, 0.16, 11.1, 11.2, 11.3], "optB88-vdW": [0.17, 0.17, 11.0, 11.1, 11.2], "RPBE": [-0.08, 0.0, 13.0, 13.1, 13.0], "log10_prefactor": 12.7}, {"step": "Ni* → Ni(s)", "reaction_energy_eV": {"rev-vdW-DF2": -1.17, "r²SCAN+rVV10": -1.26, "optB88-vdW": -1.11, "RPBE": -1.05}}]}, {"dose": "CH3OH", "sum": "4 CCHNCC* + 5 CH3OH(g) + 24 C2* → 4 HCN(g) + 20 CHCC* + 5 CO(g)", "steps": [{"step": "CCHNCC* → CCHNC* + C*", "times": "4", "rev-vdW-DF2": [0.31, 1.31, -0.9, 1.5, 3.2], "r²SCAN+rVV10": [0.44, 1.37, -1.5, 1.0, 2.7], "optB88-vdW": [0.34, 1.37, -1.6, 0.9, 2.7], "RPBE": [0.43, 1.43, -2.2, 0.4, 2.3], "bonds_at_the_saddle": "C–C 1.98 Å", "log10_prefactor": 13.0}, {"step": "CCHNC* → CHC* + CN*", "times": "4", "rev-vdW-DF2": [-0.03, 1.13, 2.2, 4.2, 5.7], "r²SCAN+rVV10": [-0.44, 0.94, 4.2, 5.9, 7.1], "optB88-vdW": [0.02, 1.1, 2.6, 4.5, 5.9], "RPBE": [0.2, 1.25, 0.9, 3.2, 4.8], "bonds_at_the_saddle": "C–N 2.03 Å", "log10_prefactor": 14.2}, {"step": "CH3OH(g) → CH3OH*", "times": "5", "rev-vdW-DF2": [-0.58, 0.0, 5.2, 5.1, 5.1], "r²SCAN+rVV10": [-0.75, 0.0, 5.2, 5.1, 5.1], "optB88-vdW": [-0.63, 0.0, 5.2, 5.1, 5.1], "RPBE": [0.0, 0.0, 1.6, 1.8, 2.0]}, {"step": "CH3OH* → CH2OH* + H*", "times": "5", "rev-vdW-DF2": [0.05, 0.81, 5.7, 6.9, 7.7], "r²SCAN+rVV10": [0.02, 0.98, 3.8, 5.4, 6.5], "optB88-vdW": [0.19, 0.91, 4.6, 6.0, 7.0], "RPBE": [0.42, 0.93, 4.5, 5.9, 6.9], "bonds_at_the_saddle": "C–H 1.56 Å", "log10_prefactor": 14.0}, {"step": "CH2OH* → CHOH* + H*", "times": "5", "rev-vdW-DF2": [-0.32, 0.43, 9.9, 10.6, 11.0], "r²SCAN+rVV10": [-0.16, 0.63, 7.8, 8.8, 9.5], "optB88-vdW": [-0.23, 0.48, 9.5, 10.2, 10.7], "RPBE": [-0.29, 0.37, 10.6, 11.1, 11.5], "bonds_at_the_saddle": "C–H 1.55 Å", "log10_prefactor": 14.4}, {"step": "CHOH* → COH* + H*", "times": "5", "rev-vdW-DF2": [-0.74, 0.09, 12.7, 12.8, 12.9], "r²SCAN+rVV10": [-0.68, 0.12, 12.5, 12.6, 12.6], "optB88-vdW": [-0.73, 0.12, 12.4, 12.5, 12.6], "RPBE": [-0.7, 0.12, 12.5, 12.6, 12.7], "bonds_at_the_saddle": "C–H 1.50 Å", "log10_prefactor": 13.6}, {"step": "COH* → CO* + H*", "times": "5", "rev-vdW-DF2": [-1.0, 0.97, 4.2, 5.7, 6.8], "r²SCAN+rVV10": [-1.08, 1.07, 3.2, 4.9, 6.0], "optB88-vdW": [-1.02, 0.99, 4.0, 5.5, 6.6], "RPBE": [-1.0, 1.08, 3.1, 4.8, 6.0], "bonds_at_the_saddle": "O–H 1.31 Å", "log10_prefactor": 14.2}, {"step": "CN* + H* → HCN*", "times": "4", "rev-vdW-DF2": [-0.07, 1.0, 3.3, 5.2, 6.5], "r²SCAN+rVV10": [0.06, 1.1, 2.3, 4.3, 5.7], "optB88-vdW": [-0.07, 1.02, 3.1, 5.0, 6.3], "RPBE": [-0.09, 1.0, 3.3, 5.2, 6.5], "bonds_at_the_saddle": "C–H 1.66 Å", "log10_prefactor": 13.9}, {"step": "HCN* → HCN(g)", "times": "4", "rev-vdW-DF2": [1.7, 1.7, -0.9, 2.2, 4.3], "r²SCAN+rVV10": [1.92, 1.92, -3.2, 0.3, 2.7], "optB88-vdW": [1.55, 1.55, 0.7, 3.5, 5.4], "RPBE": [0.83, 0.83, 8.3, 9.8, 10.8], "log10_prefactor": 17.1}, {"step": "C2* + H* → CHC*", "times": "4", "rev-vdW-DF2": [-0.51, 0.79, 5.5, 6.9, 7.9], "r²SCAN+rVV10": [-0.42, 0.86, 4.7, 6.3, 7.4], "optB88-vdW": [-0.53, 0.82, 5.1, 6.6, 7.6], "RPBE": [-0.57, 0.78, 5.6, 7.0, 7.9], "bonds_at_the_saddle": "C–H 1.46 Å", "log10_prefactor": 13.8}, {"step": "CHC* → CH* + C*", "times": "8", "rev-vdW-DF2": [0.44, 1.3, -0.6, 1.7, 3.4], "r²SCAN+rVV10": [0.66, 1.51, -2.8, -0.1, 1.8], "optB88-vdW": [0.42, 1.31, -0.7, 1.6, 3.3], "RPBE": [0.5, 1.35, -1.1, 1.3, 3.1], "bonds_at_the_saddle": "C–C 1.96 Å", "log10_prefactor": 13.2}, {"step": "CO* → CO(g)", "times": "5", "rev-vdW-DF2": [2.01, 2.01, -4.7, -1.1, 1.4], "r²SCAN+rVV10": [2.03, 2.03, -4.9, -1.3, 1.2], "optB88-vdW": [1.93, 1.93, -3.9, -0.4, 2.0], "RPBE": [1.48, 1.48, 1.0, 3.6, 5.4], "log10_prefactor": 16.5}, {"step": "C* + H* → CH*", "times": "12", "rev-vdW-DF2": [-0.43, 0.87, 4.6, 6.2, 7.3], "r²SCAN+rVV10": [-0.42, 0.85, 4.8, 6.3, 7.5], "optB88-vdW": [-0.48, 0.88, 4.5, 6.1, 7.3], "RPBE": [-0.58, 0.85, 4.7, 6.3, 7.4], "bonds_at_the_saddle": "C–H 1.73 Å", "log10_prefactor": 13.8}, {"step": "C2* + CH* → CHCC*", "times": "20", "rev-vdW-DF2": [-0.22, 0.92, 3.3, 5.0, 6.2], "r²SCAN+rVV10": [-0.19, 1.01, 2.4, 4.3, 5.6], "optB88-vdW": [-0.23, 0.95, 3.0, 4.8, 6.0], "RPBE": [-0.25, 0.96, 2.9, 4.7, 5.9], "bonds_at_the_saddle": "C–C 1.94 Å", "log10_prefactor": 13.1}]}]}, "competing_reactions": {"fastest_steps_of_each_reactant_and_ligand": {"Ni(iPr-dad)2*": [{"step": "Ni(iPr-dad)2* → Ni(CH3CH(CH3)NCHCHNC(CH3)CH3)(iPr-dad)* + H*", "values": "as above"}, {"step": "Ni(iPr-dad)2* → Ni(iPr-dad)* + iPr-dad*", "note": "Its top is the highest of several saddles.", "rev-vdW-DF2": [-0.73, 1.77, -3.8, -0.5, 1.8], "r²SCAN+rVV10": [-0.8, 1.74, -3.4, -0.2, 2.0], "optB88-vdW": [-0.66, 1.66, -2.6, 0.4, 2.6], "RPBE": [-1.09, 1.22, 2.1, 4.3, 5.9], "bonds_at_the_saddle": "Ni–N 2.81 Å", "log10_prefactor": 15.1}, {"step": "Ni(iPr-dad)2* → Ni(iPr-dad)2(g)", "rev-vdW-DF2": [2.99, 2.99, -9.9, -4.3, -0.5], "r²SCAN+rVV10": [3.67, 3.67, -17.2, -10.4, -5.6], "optB88-vdW": [3.04, 3.04, -10.5, -4.8, -0.8], "RPBE": [-1.14, 0.0, 13.0, 13.1, 13.1], "log10_prefactor": 21.9}], "CH3OH*": [{"step": "CH3OH* → CH3OH(g)", "rev-vdW-DF2": [0.58, 0.58, 10.4, 11.3, 11.9], "r²SCAN+rVV10": [0.75, 0.75, 8.6, 9.8, 10.6], "optB88-vdW": [0.63, 0.63, 9.8, 10.8, 11.5], "RPBE": [0.0, 0.0, 13.0, 13.1, 13.1], "log10_prefactor": 16.4}, {"step": "CH3OH* → CH2OH* + H*", "values": "as above"}, {"step": "CH3OH* → CH3O* + H*", "rev-vdW-DF2": [-0.59, 0.9, 5.5, 6.9, 7.8], "r²SCAN+rVV10": [-0.82, 0.88, 5.8, 7.1, 8.0], "optB88-vdW": [-0.56, 0.95, 5.0, 6.4, 7.4], "RPBE": [-0.31, 1.06, 3.8, 5.4, 6.6], "bonds_at_the_saddle": "O–H 1.31 Å", "log10_prefactor": 14.8}], "iPr-dad*": [{"step": "iPr-dad* → 2 CH3CH(CH3)NCH*", "rev-vdW-DF2": [-0.11, 0.45, 8.7, 9.5, 10.1], "r²SCAN+rVV10": [0.08, 0.59, 7.3, 8.3, 9.1], "optB88-vdW": [-0.09, 0.51, 8.2, 9.1, 9.7], "RPBE": [-0.33, 0.44, 8.9, 9.6, 10.2], "bonds_at_the_saddle": "C–C 1.88 Å", "log10_prefactor": 13.5}, {"step": "iPr-dad* → CH3CH(CH3)NCHCHNC(CH3)CH3* + H*", "rev-vdW-DF2": [-0.17, 0.73, 6.7, 7.8, 8.5], "r²SCAN+rVV10": [-0.09, 0.8, 5.9, 7.2, 8.0], "optB88-vdW": [-0.14, 0.82, 5.7, 7.0, 7.8], "RPBE": [-0.19, 0.98, 4.0, 5.6, 6.7], "bonds_at_the_saddle": "C–H 1.54 Å", "log10_prefactor": 14.2}, {"step": "iPr-dad* → iPr-dad(g)", "rev-vdW-DF2": [2.66, 2.66, -8.1, -3.2, 0.2], "r²SCAN+rVV10": [3.2, 3.2, -13.8, -8.0, -3.9], "optB88-vdW": [2.65, 2.65, -7.9, -3.1, 0.3], "RPBE": [0.09, 0.09, 13.0, 13.1, 13.1], "log10_prefactor": 20.2}]}, "the_precursor_alone": {"about": "One dose and purge of the precursor on the clean face at 400 °C, in rev-vdW-DF2's simulation.", "gases_given_off_less_taken_up_per_nm2": {"H2(g)": 15, "HCN(g)": 1.8, "Ni(iPr-dad)2(g)": -1.1}, "left_on_each_nm2": {"CCHNCC*": 2.8, "CHCC*": 1.6, "C2*": 0.31}, "one_of_its_routes": "Ni(iPr-dad)2(g) → Ni(s) + 2 CCHNCC* + 2 HCN(g) + 2 CHCC* + 13 H2(g)", "steps": [{"step": "Ni(iPr-dad)2(g) → Ni(iPr-dad)2*", "values": "as above"}, {"step": "Ni(iPr-dad)2* → Ni(CH3CH(CH3)NCHCHNC(CH3)CH3)(iPr-dad)* + H*", "values": "as above"}, {"step": "Ni(CH3CH(CH3)NCHCHNC(CH3)CH3)(iPr-dad)* → Ni(iPr-dad)* + CH3CH(CH3)NCHCHNC(CH3)CH3*", "values": "as above"}, {"step": "Ni(iPr-dad)* → Ni(CH3CH(CH3)NCHCHNC(CH3)CH3)* + H*", "values": "as above"}, {"step": "Ni(CH3CH(CH3)NCHCHNC(CH3)CH3)* → Ni* + CH3CH(CH3)NCHCHNC(CH3)CH3*", "values": "as above"}, {"step": "CH3CH(CH3)NCHCHNC(CH3)CH3* → CH3CH(CH3)NCHCNC(CH3)CH3* + H*", "times": "2", "values": "as above"}, {"step": "CH3CH(CH3)NCHCNC(CH3)CH3* → CH3CH(CH3)NCHCNC(CH2)CH3* + H*", "times": "2", "values": "as above"}, {"step": "CH3CH(CH3)NCHCNC(CH2)CH3* → CH3CH(CH3)NCHCNC(CH2)CH2* + H*", "times": "2", "values": "as above"}, {"step": "CH3CH(CH3)NCHCNC(CH2)CH2* → CH3CH(CH2)NCHCNC(CH2)CH2* + H*", "times": "2", "values": "as above"}, {"step": "CH3CH(CH2)NCHCNC(CH2)CH2* → CH3CH(CH)NCHCNC(CH2)CH2* + H*", "times": "2", "values": "as above"}, {"step": "CH3CH(CH)NCHCNC(CH2)CH2* → CH3CH(C)NCHCNC(CH2)CH2* + H*", "times": "2", "values": "as above"}, {"step": "CH3CH(C)NCHCNC(CH2)CH2* → CH3CH(C)NCHCNC(CH)CH2* + H*", "times": "2", "values": "as above"}, {"step": "CH3CH(C)NCHCNC(CH)CH2* → CH3CH(C)NCHCNCCH2* + CH*", "times": "2", "values": "as above"}, {"step": "CH3CH(C)NCHCNCCH2* → CH3CH(C)NCHCNCCH* + H*", "times": "2", "values": "as above"}, {"step": "CH3CH(C)NCHCNCCH* → CH3CH(C)NCHCNC* + CH*", "times": "2", "values": "as above"}, {"step": "CH3CH(C)NCHCNC* → CH3CH(C)NCHC* + CN*", "times": "2", "values": "as above"}, {"step": "CH3CH(C)NCHC* → CH3C(C)NCHC* + H*", "times": "2", "values": "as above"}, {"step": "CH3C(C)NCHC* → CH2C(C)NCHC* + H*", "times": "2", "values": "as above"}, {"step": "CH2C(C)NCHC* → CHC(C)NCHC* + H*", "times": "2", "values": "as above"}, {"step": "CHC(C)NCHC* → CCHNCC* + CH*", "times": "2", "values": "as above"}, {"step": "2 CH* → C2H2*", "times": "2", "rev-vdW-DF2": [-0.32, 0.75, 5.0, 6.5, 7.4], "r²SCAN+rVV10": [-0.52, 0.66, 6.0, 7.3, 8.1], "optB88-vdW": [-0.28, 0.78, 4.6, 6.1, 7.2], "RPBE": [-0.31, 0.78, 4.7, 6.2, 7.2], "bonds_at_the_saddle": "C–C 1.90 Å", "log10_prefactor": 13.0}, {"step": "C2H2* → CHC* + H*", "times": "2", "rev-vdW-DF2": [0.31, 1.13, 2.9, 4.8, 6.1], "r²SCAN+rVV10": [0.29, 1.13, 2.9, 4.8, 6.2], "optB88-vdW": [0.34, 1.17, 2.4, 4.4, 5.8], "RPBE": [0.39, 1.24, 1.7, 3.9, 5.3], "bonds_at_the_saddle": "C–H 1.77 Å", "log10_prefactor": 14.7}, {"step": "CHC* → C2* + H*", "times": "2", "values": "as above"}, {"step": "CN* + H* → HCN*", "times": "2", "values": "as above"}, {"step": "HCN* → HCN(g)", "times": "2", "values": "as above"}, {"step": "C2* + CH* → CHCC*", "times": "2", "values": "as above"}, {"step": "2 H* → H2*, with no saddle by assumption", "times": "13", "note": "Many starts of H2* fell apart as they relaxed on the learned potential PET-MAD, so the simulation lets it split and rejoin with no saddle, beside any path that has one. DFT didn't test that.", "reaction_energy_eV": {"rev-vdW-DF2": 0.82, "r²SCAN+rVV10": 0.85, "optB88-vdW": 0.79, "RPBE": 0.76}}, {"step": "H2* → H2(g)", "times": "13", "rev-vdW-DF2": [0.26, 0.26, 11.8, 12.2, 12.4], "r²SCAN+rVV10": [0.35, 0.35, 10.9, 11.4, 11.7], "optB88-vdW": [0.2, 0.2, 12.5, 12.7, 12.9], "RPBE": [0.0, 0.0, 13.0, 13.1, 13.1], "log10_prefactor": 14.4}, {"step": "Ni* → Ni(s)", "values": "as above"}]}, "by_thermodynamics": {"about": "Each reactant's most favourable overall reaction by itself or with the film, whatever its rate, among the calculated solids and this network's gases, by rev-vdW-DF2's free energy at 300 °C.", "Ni(iPr-dad)2": {"reaction": "Ni(iPr-dad)2(g) → Ni(s) + 8 C(s) + 2 N2(g) + 8 CH4(g)", "electronic energy, and free energy at 200, 300 and 400 °C with each gas at 1 bar, in eV": {"rev-vdW-DF2": [-4.5, -11.27, -12.51, -13.73], "r²SCAN+rVV10": [-4.63, -11.39, -12.64, -13.86], "optB88-vdW": [-4.61, -11.37, -12.62, -13.84], "RPBE": [-6.03, -12.8, -14.04, -15.27]}, "agreement": "The functionals agree on the sign at 300 °C, where they differ by up to 1.53 eV, or 12% of its mean size."}, "CH3OH": {"reaction": "CH3OH(g) → 1/4 CO2(g) + 3/4 CH4(g) + 1/2 H2O(g)", "electronic energy, and free energy at 200, 300 and 400 °C with each gas at 1 bar, in eV": {"rev-vdW-DF2": [-0.68, -0.99, -1.04, -1.09], "r²SCAN+rVV10": [-0.7, -1.01, -1.06, -1.11], "optB88-vdW": [-0.68, -0.99, -1.04, -1.1], "RPBE": [-0.78, -1.09, -1.15, -1.2]}, "agreement": "The functionals agree on the sign at 300 °C, where they differ by up to 0.11 eV, or 10% of its mean size."}}, "decomposition_in_the_gas": {"method": "Single points in Gaussian bases in our DFT code, on PBE0-D3(BJ) structures, for the single steps that a search with the learned potential OrbMol-v2 found likeliest. Saddles have transition-state theory's rates, and bonds that break without one a ceiling, from rejoining at every collision. The rates are for 10 Pa of the vapour in 100 Pa of N2, and are forward ones alone, so less is lost where the products rejoin. Surfaces, chains and routes of several steps aren't counted, and can be far faster. Against 5 measured rates of silanes' and aluminium alkyls' eliminations at high pressure, the rates were off by a mean factor of 18.1 in ωB97M-V, 19.8 in PBE0-D3(BJ) and 86.0 in r²SCAN-D4. As free-energy barriers, in ωB97M-V, 8 differences between them of over 0.2 eV (0.68 on average) were 29% off, and 100% had the right sign. So ωB97M-V missed our pass mark (tenfold, with differences under 50% off and 85% right in sign). No transition metal's rate was checked, nor the slowing at low pressure. These rates aren't in the simulation.", "Ni(iPr-dad)2": {"fastest_at_400_°C": "Ni(iPr-dad)2 → Ni(iPr-dad) + iPr-dad", "doubts": ["Some of these results are doubtful; see the notes after them."], "log10 of a ceiling on the calculated channels' forward rate per second at 200, 300 and 400 °C": {"ωB97M-V": [-4.8, -0.2, 3.0], "PBE0-D3(BJ)": [-4.6, -0.4, 2.6], "r²SCAN-D4": [-3.1, 0.8, 3.5], "ωB97M(2)": [-3.0, 1.3, 4.3]}, "notes_on_the_results": {"doubts": ["The fastest channel, Ni(iPr-dad)2 → Ni(iPr-dad) + iPr-dad, needs a change of spin, so its real rate may be lower by many powers of ten."]}}, "CH3OH": {"fastest_at_400_°C": "CH3OH → CH3 + OH", "log10 of a ceiling on the calculated channels' forward rate per second at 200, 300 and 400 °C": {"ωB97M-V": [-27.2, -20.1, -15.0], "PBE0-D3(BJ)": [-26.3, -19.3, -14.4], "r²SCAN-D4": [-24.5, -17.9, -13.2], "ωB97M(2)": [-27.5, -20.3, -15.2], "CCSD(T)": [-26.8, -19.7, -14.8]}}}}, "simulated_growth": {"about": "Simulated every 25 °C. Growth is the metal's atoms a nm² in the last cycle, and counts from 0.15. It's unlimited, as in chemical vapour deposition, if it's over 30 or if a dose of the precursor by itself still deposits over a quarter as much after 200 to 1,900 s of it, on the shared steps, which lack any traps or routes that this cycle's add. That deposit may then still be changing, by tenfold or more. What one reactant deposits otherwise is named at about that share, and etching is a net loss of the metal. Such rates assume an endless supply of gas. Self-limited growth needn't be saturated, since the cycle may clear the residues that stop a reactant by itself. A window is where growth is self-limited, the metal's share of the deposit is within 9 at.% of the film's, the precursor doesn't go on depositing with its residues, and no foreign solid is named. One is named only if it's favoured at the end of every dose (in unlimited growth, of the precursor's), among the elements and the incomplete set of compounds, nearly all binary, that were calculated. The face also has to hold over one atom a nm² of each of its foreign elements, even if only in whole ligands, so a solid may be favoured within a window too. Of several, the one that gains most for each of its atoms is named, though another may be more stable. Where the cycles swing, and no solid passes that test in all of them, one that passes it in over half of them is named. All four functionals put every checked deposition from a halide, a carbonyl or RuO4 too far uphill, by about half of its enthalpy's mean size, so a lack of growth, or etching, may be false even where they agree.", "doubt": "With no Hubbard U, rev-vdW-DF2 forms NiO from its elements with a static energy of -1.50 eV, 40% less in size than r²SCAN+rVV10's -2.51, so it may miss an oxide. The precursor's carbon has no sink in the model's main runs, so any that stays shuts the face, and limits the growth by assumption. A lack of deposition by the precursor alone, or a window's upper end, is therefore no sign that it's stable. In the other limit, if its carbon can also become graphite with no barrier, which may be too easy, the precursor alone first goes on depositing at 200 °C in rev-vdW-DF2. Only bare C atoms and chains become graphite, so any other fragments can jam the face, and delay that by over 100 K.", "rev-vdW-DF2": {"outcomes": {"50 to 650 °C": "no growth of Ni, with solid C favoured"}, "°C": [100, 150, 200, 250, 300, 350, 400], "Ni in a cycle": [0, 0, 0, 0, 0, 0, 0], "Ni from the precursor alone, with no sink for its carbon": [0.0089, 0, 0, 0, 0, 0, 0], "Ni from the precursor alone, if its residues can form solids, and its carbon graphite, with no barrier": [0.0089, 0, 0.21, 1.9, 13, 130, 950], "still_changing_in_the_last_cycle": "350 °C", "where_the_layer_swings_from_cycle_to_cycle_so_that_the_last_ones'_mean_is_given": "500 to 625 °C", "C left in broken ligands by its first dose": [8.4, 13, 18, 17, 17, 17, 16], "at_400_°C_where_the_cycles_give_no_growth": {"left_on_each_nm2": {"CHCC*": 3.3, "C2*": 1.7, "C*": 0.057}}}, "r²SCAN+rVV10": {"outcomes": {"50 to 650 °C": "no growth of Ni, with solid C favoured"}, "°C": [100, 150, 200, 250, 300, 350, 400], "Ni in a cycle": [0, 0, 0, 0, 0, 0, 0], "Ni from the precursor alone, with no sink for its carbon": [0, 0.013, 0, 0, 0, 0, 0], "Ni from the precursor alone, if its residues can form solids, and its carbon graphite, with no barrier": [0, 0.02, 0.08, 1.8, 4.5, 33, 230], "where_the_layer_swings_from_cycle_to_cycle_so_that_the_last_ones'_mean_is_given": "475 to 575 °C", "C left in broken ligands by its first dose": [8.3, 8.6, 14, 18, 18, 17, 16], "at_400_°C_where_the_cycles_give_no_growth": {"left_on_each_nm2": {"CHCC*": 2.6, "C2*": 2.4}}}, "optB88-vdW": {"outcomes": {"50 to 600 °C": "no growth of Ni, with solid C favoured", "625 to 650 °C": "self-limited growth, with solid C favoured"}, "°C": [100, 150, 200, 250, 300, 350, 400], "Ni in a cycle": [0, 0, 0, 0, 0, 0, 0], "Ni from the precursor alone, with no sink for its carbon": [0, 0, 0, 0, 0, 0, 0], "Ni from the precursor alone, if its residues can form solids, and its carbon graphite, with no barrier": [0, 0, 0.044, 1.1, 4.4, 41, 320], "still_changing_in_the_last_cycle": "325 to 350 °C", "where_the_layer_swings_from_cycle_to_cycle_so_that_the_last_ones'_mean_is_given": "450 to 600 °C", "C left in broken ligands by its first dose": [9.2, 18, 18, 18, 18, 17, 17], "at_400_°C_where_the_cycles_give_no_growth": {"left_on_each_nm2": {"CHCC*": 2.9, "C2*": 2.1, "C*": 0.093}, "most_limiting_step": "None was confirmed. Making C2H2* → C2H2(g) ten times faster both ways raises the growth a few cycles later from 9.9e-05 to 0.00089, the most of 45 tried that pile up no residue, but that gain fades. Over the last 20 of 200 more cycles the mean growth is 1.2e-05 with that haste, and 0.00046 without. No other step was followed so long."}}, "RPBE": {"outcomes": {"50 to 650 °C": "no growth of Ni"}, "°C": [100, 150, 200, 250, 300, 350, 400], "Ni in a cycle": [0, 0, 0, 0, 0, 0, 0], "Ni from the precursor alone, with no sink for its carbon": [0, 0, 0, 0, 0, 0, 0], "Ni from the precursor alone, if its residues can form solids, and its carbon graphite, with no barrier": [0, 0, 0, 0, 0, 0, 0], "C left in broken ligands by its first dose": [0, 0, 0, 0, 0, 0, 0], "at_400_°C_where_the_cycles_give_no_growth": {"left_on_each_nm2": {}}}, "rev-vdW-DF2, if every adsorbate crowds every other": {"50 to 650 °C": "no growth of Ni, with solid C favoured"}}, "one_simulated_cycle": {"about": "Cycle 100 of rev-vdW-DF2's simulation at 400 °C, on each nm². Only the largest amounts are given.", "doses": [{"dose": "Ni(iPr-dad)2", "gases_given_off_less_taken_up": {}, "left_after_its_purge": {"CHCC*": 3.3, "C2*": 1.7, "C*": 0.057}}, {"dose": "CH3OH", "gases_given_off_less_taken_up": {"H2(g)": 0.2, "CH3OH(g)": -0.14, "HCHO(g)": 0.076, "CO(g)": 0.065}, "left_after_its_purge": {"CHCC*": 3.3, "C2*": 1.7, "C*": 0.057}}]}, "simulated_window_up_to_400_°C": {"rev-vdW-DF2": "none", "r²SCAN+rVV10": "none", "optB88-vdW": "none", "RPBE": "none", "agreement": "No functional has one.", "rev-vdW-DF2, if every adsorbate crowds every other": "none"}}